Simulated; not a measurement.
{"formula": "InGeS3", "space_group": "P-31m", "property": "spin–orbit splittings at the band edges", "method": {"name": "r²SCAN with spin–orbit coupling", "program": "dft", "known_error": "In our tests on 11 semiconductors with no atom heavier than tellurium, r²SCAN's split-off energies were typically 5% under the measured ones (in Carrier and Wei, arXiv:cond-mat/0403409), while its gaps are usually too narrow, and its spin splittings have had only one test against measurement (Sakano et al., arXiv:1205.3005)."}, "notes": ["The bands, and so the gap, were made self-consistent with spin–orbit coupling, with no atom moved.", "The crystal has an inversion, which with time reversal keeps every level twofold, so no band's spins are split.", "Coordinates of k are in the reciprocal axes of the conventional cell.", "The remaining notes are on the crystal's structure and ground state.", "The gap in r²SCAN+rVV10 is typically 20 to 30% too narrow, by our tests."], "values": {"r²SCAN_gap_without_the_coupling_eV": 1.47, "r²SCAN_gap_with_the_coupling_eV": 1.47, "valence_top_at": "near k = (0.39, 0.22, 0.12)", "conduction_bottom_at": "Γ", "valence_spin_splitting_meV": 0, "valence_spin_splitting_coefficient_α_eV_Å": 0, "conduction_spin_splitting_meV": 0, "conduction_spin_splitting_coefficient_α_eV_Å": 0}, "structure": {"cell": {"a": 6.298, "c": 6.548}, "sites": [["In", "2c", "1/3", "2/3", 0], ["Ge", "2e", 0, 0, 0.1782], ["S", "6k", 0.3433, 0, 0.2581]], "relaxed_in": "r²SCAN+rVV10", "starting_structure": "a calculated one from the Alexandria database"}, "ground_state": {"method": "r²SCAN+rVV10", "program": "dft", "energy_above_hull_meV_per_atom": 0, "magnetic_order": "none"}, "notes_on_the_results": {"notes": ["Without the coupling, neither edge is a threefold level that lies clear of the other bands, so no split-off energy is given."]}, "run_times": {"this_property": ["r²SCAN single point, 2 runs (10 atoms): 5 s (192 k-points) and 6 s (4×4×4 k-mesh) on 4 vCPUs.", "r²SCAN single point with band energies, 2 runs (10 atoms, 4×4×4 k-mesh): 4 s (bands at 15 k-points) and 6 s (bands at 63 k-points) on 4 vCPUs (AMD EPYC).", "r²SCAN+SOC single point with band energies (10 atoms, 4×4×4 k-mesh, with a search for the band edges): 64 s on 16 vCPUs (AMD EPYC).", "Together these used 18 vCPU-minutes."]}}